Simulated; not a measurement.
{"formula": "Y3AgO6", "space_group": "P-1", "property": "Seebeck coefficient against doping and temperature", "of": {"carriers": "electrons"}, "method": {"name": "Boltzmann equation at a constant relaxation time, on HSE06's bands with spin–orbit coupling, as our own script fitted them to its levels and r²SCAN's", "program": "The DFT code and BoltzTraP2 26.3.1", "known_error": "In our only tests with gaps over 1 eV in r²SCAN, on three oxides and TiCoSb, whose gaps reach 2.2 eV, it fell short of all 14 measured coefficients, typically by a third."}, "notes": ["BoltzTraP2 interpolated the bands from 545 k-points that symmetry leaves distinct, and misses further points near the edges by about 1 meV.", "Each mass is that of one parabolic band with as many electrons and the same conductivity or Seebeck coefficient.", "The values without an axis are for grains of all orientations side by side. In so low a symmetry the axes are the conductivity's principal ones, which are found anew at each doping and temperature.", "While one sign of carrier conducts, the coefficient depends on how the relaxation time changes with energy, and not on its length. The second set of values has scattering in proportion to the density of states, which in doped crystals missed measurements by more, nearly always falling short, and sometimes had the wrong sign.", "The highest power factor is sought among the dopings of 10¹⁷ to 10²¹ per cm³ that give the coefficient the carriers' own sign, and leave the Fermi level within 0.5 eV of the gap.", "Doping only moves the Fermi level in the static crystal's bands, which is crude at 10²¹ per cm³. Phonon drag and polarons are left out, and whether the crystal can be so doped or so heated isn't calculated.", "The remaining notes are on the crystal's structure and ground state.", "In our tests on oxides and fluorides of Cu or Ag that is beyond divalent, the gap in r²SCAN was typically 45 to 65% narrower than HSE06's, which may itself be too wide."], "values": {"net_doping_per_cm3": [1e+18, 1e+19, 1e+20, 1e+21], "seebeck_coefficient_microvolt_per_K": {"300 K": [-594, -396, -208, -69], "600 K": [-688, -490, -294, -118], "900 K": [-733, -535, -338, -148]}, "seebeck_coefficient_with_scattering_by_density_of_states_microvolt_per_K": {"300 K": [-531, -334, -149, -41], "600 K": [-627, -429, -236, -76], "900 K": [-681, -482, -286, -104]}, "seebeck_coefficient_by_axis_microvolt_per_K": {"best conducting": {"300 K": [-598, -401, -213, -74], "600 K": [-694, -496, -301, -122], "900 K": [-739, -540, -343, -152]}, "second": {"300 K": [-582, -385, -196, -69], "600 K": [-678, -480, -286, -115], "900 K": [-727, -529, -332, -142]}, "third": {"300 K": [-590, -392, -201, -28], "600 K": [-662, -463, -265, -76], "900 K": [-702, -503, -306, -119]}}, "conductivity_over_relaxation_time_1e18_per_ohm_m_s": {"300 K": [0.015, 0.15, 1.5, 11], "600 K": [0.012, 0.12, 1.2, 10], "900 K": [0.01, 0.1, 1.0, 8.7]}, "conductivity_over_relaxation_time_by_axis_1e18_per_ohm_m_s": {"best conducting": {"300 K": [0.031, 0.31, 3.0, 25], "600 K": [0.026, 0.26, 2.6, 23], "900 K": [0.022, 0.22, 2.2, 19]}, "second": {"300 K": [0.0099, 0.098, 0.92, 6.5], "600 K": [0.0073, 0.073, 0.71, 5.8], "900 K": [0.0058, 0.058, 0.57, 4.8]}, "third": {"300 K": [0.005, 0.05, 0.47, 2.6], "600 K": [0.0036, 0.036, 0.35, 2.2], "900 K": [0.0026, 0.026, 0.25, 1.8]}}, "fermi_level_above_the_conduction_band_bottom_eV": {"300 K": [-0.11, -0.05, 0.01, 0.13], "600 K": [-0.29, -0.17, -0.05, 0.12], "900 K": [-0.49, -0.31, -0.13, 0.08]}, "conductivity_mass_in_electron_masses": {"300 K": [1.8, 1.9, 1.9, 2.5], "600 K": [2.3, 2.3, 2.3, 2.8], "900 K": [2.8, 2.8, 2.8, 3.2]}, "seebeck_mass_in_electron_masses": {"300 K": [2.2, 2.2, 2.2, 2.4], "600 K": [2.3, 2.3, 2.3, 2.2], "900 K": [2.1, 2.1, 2.1, 2.0]}, "highest_power_factor_over_relaxation_time_1e10_W_per_m_K2_s": {"300 K": 7.2, "600 K": 16, "900 K": 20}, "doping_at_that_power_factor_per_cm3": {"300 K": 3e+20, "600 K": 5e+20, "900 K": 7e+20}, "seebeck_coefficient_at_that_power_factor_microvolt_per_K": {"300 K": -136, "600 K": -164, "900 K": -182}, "gap_of_these_bands_eV": 2.47}, "structure": {"cell": {"a": 3.565, "b": 5.534, "c": 7.016, "alpha": 90.11, "beta": 102.85, "gamma": 91.29}, "sites": [["Ag", "1a", 0, 0, 0], ["Y", "1b", 0, 0, 0.5], ["Y", "2i", 0.3862, 0.4685, 0.2351], ["O", "2i", 0.1296, 0.8002, 0.7879], ["O", "2i", 0.1662, 0.3134, 0.8935], ["O", "2i", 0.4773, 0.7436, 0.4714]], "relaxed_in": "r²SCAN", "starting_structure": "a guess, made by putting other elements into another crystal's structure, and relaxing or resizing it with learned potentials"}, "ground_state": {"method": "r²SCAN", "program": "dft", "energy_above_hull_meV_per_atom": 0, "magnetic_order": "none"}, "notes_on_the_results": {"notes": ["The bands are r²SCAN's, corrected by a fit to HSE06's own levels at 56 k-points. Near the edges the fit misses a point that is left out of it by about 8 meV, on average.", "The bands have a gap of 2.47 eV, against a gap of 1.44 eV in r²SCAN with spin–orbit coupling.", "Within 0.3 eV of their bottom, the conduction bands have minima at the zone-boundary point k = (0, 0.5, 0) (one valley). Here k is in the reciprocal axes of the conventional cell. Valleys with a barrier of under 15 meV between them count as one."]}, "run_times": {"this_property": ["r²SCAN+SOC single point with band energies, 7 runs (10 atoms, 72 k-points): from 9 s (bands at 65 k-points) to 30 s (bands at 156 k-points) on 16 vCPUs, summing to 2.1 min.", "Gaussian-process model of a hybrid's correction to the bands, 3 runs: 2 to 6 s each on 4 vCPUs (Intel Xeon), summing to 11 s.", "HSE06+SOC single point with band energies, 2 runs (10 atoms, 36 k-points, light settings): 57 s (bands at 20 k-points) and 61 s (bands at 16 k-points) on 16 vCPUs.", "BoltzTraP2, band interpolation and Boltzmann transport (10 atoms, 9 bands, 545 irreducible k-points): 12 s on 4 vCPUs (Intel Xeon).", "BoltzTraP2, band interpolation and search for valleys (10 atoms, 9 bands, 545 irreducible k-points): 8 s on 4 vCPUs (Intel Xeon).", "Together these used 67 vCPU-minutes."]}}